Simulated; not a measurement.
{"formula": "KAuI3", "space_group": "P2_1/c", "property": "refractive index and optical absorption", "method": {"name": "r²SCAN+rVV10 by independent particles, moved to HSE06's gap, without excitons, local fields, phonons or spin–orbit coupling", "program": "dft", "known_error": "In our tests on 54 crystals with direct gaps over 1.2 eV, it missed the refractive index measured below the gap by 3% on average, while Abbe numbers were about a quarter too high, and absorption near the edge was often only half the measured."}, "notes": ["If p, d or f levels of Au and I form a band edge, spin–orbit coupling mixes them, which can brighten a weak or forbidden transition, though not one that parity forbids.", "Coordinates of k are in the reciprocal axes of the conventional cell.", "The remaining notes are on the crystal's structure and ground state.", "With spin–orbit coupling a gap in r²SCAN+rVV10 is usually too narrow, so it needn't be nearer the real one than the gap without."], "caution": "Some of these results are doubtful; see the notes after them.", "values": {"refractive_index_at_long_wavelengths": 3.14, "electronic_permittivity": 10.7, "refractive_index_at_589_nm": 2.01, "refractive_index_at_589_nm_by_polarisation": {"nearly perpendicular to the ab plane": 1.12, "along b": 2.38, "at 6° from a": 2.51}, "birefringence_at_long_wavelengths": 2.065, "birefringence_at_589_nm": 1.39, "abbe_number": null, "onset_of_direct_absorption_at_1_per_μm_eV": 0.87, "onset_above_band_gap_eV": 0.02, "onset_of_direct_absorption_at_10_per_μm_eV": 0.98, "direct_absorption_at_589_nm_per_μm": 24, "efficiency_of_an_ideal_solar_cell_0.5_μm_thick_by_direct_absorption_percent": 27.2}, "structure": {"cell": {"a": 7.21, "b": 9.223, "c": 13.243, "beta": 121}, "sites": [["K", "4e", 0.1865, 0.1176, 0.7482], ["Au", "2a", 0, 0, 0], ["Au", "2d", 0.5, 0, 0.5], ["I", "4e", 0.1655, 0.1628, 0.4658], ["I", "4e", 0.2641, 0.6555, 0.4644], ["I", "4e", 0.3422, 0.5067, 0.7652]], "relaxed_in": "r²SCAN+rVV10", "starting_structure": "a measured one from the Crystallography Open Database"}, "ground_state": {"method": "r²SCAN+rVV10", "program": "dft", "energy_above_hull_meV_per_atom": 0, "magnetic_order": "none"}, "notes_on_the_results": {"notes": ["Every transition is moved up by 0.31 eV, which makes the least direct gap 0.87 eV, as in HSE06. That is also its band gap, to within 0.02 eV.", "The transition across r²SCAN+rVV10's least direct gap, at a point near k = (0.38, 0.2, 0.12), is weak: its Kane energy 2|p|²/m is 0.22 eV, as a mean over polarisations. The first transition at that point whose mean Kane energy is 1 eV or more lies 0.12 eV higher.", "The polarisations' onsets lie close together: their spread, from where one reaches 1 per μm to where all do, is 0.02 eV.", "Up to 8 eV, the mean ε₂, smoothed by 0.1 eV, has 5 peaks, of which the lowest in energy and the most prominent are 23 at 1.1 eV, 4.6 at 1.9 eV, 3.1 at 4.4 eV and 5.2 at 7.0 eV.", "Light of 589 nm lies above the direct gap, so the index there is the real part of a complex one, which we haven't tested and which can change fast with the wavelength. The mean index doesn't rise from 656 nm to 486, where it is 2.30 and 1.81, so it has no Abbe number.", "The mean indices, the absorption, its onsets and the efficiency are from n and k averaged over the three principal polarisations, whose permittivities are the eigenvalues of the complex tensor. The electronic permittivity is the mean of those eigenvalues in the static limit, and so needn't be the mean index squared. At 589 nm the three polarisations have indices of 1.12, 2.38 and 2.51, and coefficients 4πk/λ of 38, 15 and 18 per μm. Where the polarisations differ much, a real film or powder can be far from their mean, depending on its grains' size and orientation. Strong transitions at lower photon energies push at least one polarisation's ε₁ near or below zero there. Local fields and those transitions' lifetimes would move and weaken that resonance, so the values at this wavelength are only rough.", "Sunlight (AM1.5G) offers 52.3 mA/cm² above the band gap of 0.85 eV, of which a film 500 nm thick on a mirror, with no reflection at its front, absorbs 52.1. With only the radiative loss of a perfect absorber with that gap, a film's efficiency would be 27.2%.", "Spin–orbit coupling, which is left out, narrows the least direct gap by 0.18 eV, and may move the onsets by as much.", "The onsets share the error of HSE06's gap. In our one test on a compound with trivalent Cu, Ag or Au, the mixed-valent AgO, HSE06's gap was a few tenths of an eV narrower than the measured one. But that measurement is probably of its wider, direct gap, so the test may show no error. HSE06 often overstates other metals' gaps between d levels.", "The remaining notes are on the crystal's structure and ground state.", "The ground state's band edges weren't searched for again with spin–orbit coupling, so its gap with that may be too wide.", "In our tests on compounds of Rh, Ir, Pd, Pt or Au with oxygen or a halogen, so narrow a gap in r²SCAN+rVV10 was typically 45 to 65% narrower than HSE06's, which may itself be too wide."]}, "run_times": {"this_property": ["HSE06 single point with band energies (20 atoms, 18 k-points, bands at 12 k-points): 57 s on 32 vCPUs (AMD EPYC).", "r²SCAN+rVV10 single point with independent-particle optics (20 atoms, 54 k-points, 285 bands, k·p interpolation between the k-points): 68 s on 16 vCPUs (AMD EPYC).", "r²SCAN+rVV10 single point with independent-particle optics (20 atoms, 54 k-points, 1 k-point for the optics, 35 empty bands): 38 s on 16 vCPUs (AMD EPYC).", "Together these used 59 vCPU-minutes."]}}